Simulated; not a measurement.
{"property": "capture of carriers at a defect's level", "host": "bixbyite Y₂O₃", "formula": "Y2O3", "space_group": "Ia-3", "defect": "Bi on a site of Y", "symbol": "Bi_Y", "level": "(+2/+1)", "lies_on": "site 1 of Y's 2 kinds (6 O at a mean 2.28 Å in the crystal)", "series": ["Capture at the levels of Bi_Y in bixbyite Y₂O₃", "Capture at the (+2/+1) level of Bi_Y in bixbyite Y₂O₃, alone and with a neighbouring defect", "Capture at the (+2/+1) level of defects on a site of Y in bixbyite Y₂O₃", "Capture at the (+2/+1) level of Bi on a cation's site, in several hosts"], "method": "Every value is calculated by DFT, and not measured, in our plane-wave PAW DFT code. Each is under its method's name: the screened hybrid HSE06; DD-r²SCAN, which is r²SCAN with a share of 1/ε∞ = 0.267 of unscreened exact exchange; the middle-range hybrid HISS; or plain r²SCAN, whose gap is too narrow. The cell has 160 sites, on r²SCAN's lattice, with one mean-value k-point and smooth cutoffs centred on 510 eV (HSE06 and HISS) and 540 eV (DD-r²SCAN and r²SCAN). Each charge's start came from a search of many sites, shapes and spins in r²SCAN and HSE06. HSE06 relaxed those starts. To find two states that a downhill path joins, one charge's structure is then given the other charge and relaxed. Each method relaxed both states at those spins, and followed each along the line through the minima, with closed shells kept unpolarised. Lower electronic states were searched for at both minima's structures, and not at the other points. The points take a looser SCF tolerance than the default, which moved a test's energy by under 0.2 meV. Where the carrier leaves its orbital on the defect, the difference of the two curves is extended as a straight line. Levels have Kumagai and Oba's correction (Phys. Rev. B 89, 195205), and count from that method's own band edges. The ions beyond the cell are added, as a second vibration that a point charge displaces, to the relaxation energies, Huang–Rhys factors, light, barriers and cross-sections. Cross-sections follow Alkauskas, Yan and Van de Walle (Phys. Rev. B 90, 075202), on each method's anharmonic curves. All take HSE06's electron–phonon coupling with the bands within 26 meV of the edge, uncorrected for the cell's charge, and a point charge's Sommerfeld factor at HSE06's harmonic mean mass. That analysis is by our own code. There is no spin–orbit coupling, dispersion term, vibrational entropy or narrowing of the gap by vibrations.", "lab_check": {"result": "This kind missed most of the marks that were set before it was compared with measurements. Only its levels passed. The figures are HSE06's, mostly for Si, Ge and GaN, and no gate oxide or silicon nitride was checked.", "levels": "Passed in HSE06 and DD-r²SCAN, and missed in the other two. 55 of 57 were found, and missed by 0.13 eV on average (10% of the gap), and by up to 0.67. DD-r²SCAN's missed by 0.13, HISS's by 0.18 and r²SCAN's by 0.28. Differences within a host missed by 0.14 eV, which is 90% of their mean size, though those over 0.2 eV had the right sign in 93% of pairs. The only three in oxides (Ga₂O₃ and ZnO) were all about 0.4 eV too shallow (34 to 71% of their depth). HSE06's gaps of GaN and AlN are 8% too narrow, and the other hybrids' 5 to 16% too wide. Oxides' gaps may be further off.", "relaxation_energies": "Missed. 20 were too large by 0.17 eV on average (53% of the measured mean), as an offset and not a factor, and the other hybrids' were larger still. In GaN about 0.07 eV of that comes from how the measured ones are defined. Changes within a host were good to 28%, and those over 0.1 eV had the right sign in 96% of pairs. Ten phonon energies were 37% too low, largely as they leave out the ions beyond the cell.", "light": "Missed. All 16 energies were too low, by 0.45 eV on average (17%; DD-r²SCAN's missed by 12% and HISS's by 11%) and by up to 1.3 in ZnO, though changes over 0.2 eV within a host all had the right sign. Ten widths in GaN were within 11% on average, but their order was unreliable.", "cross_sections": "Missed badly. 30 of 44 got a value. The 16 that release under three times their relaxation energy were off by a median factor of 10, and by up to 10⁵. The other 14 were off by a median factor of about 6,000, and by up to 10¹⁰ or more, nearly all too low, as were all 7 at attractive centres.", "barriers": "Missed. The cross-sections' own had a value for only 11, which missed by 0.02 eV on average, or as much as their size. Of the 16 classical barriers on the curves, 8 were under 0.1 eV, and the rest were 0.12 to 2.3 eV. So a high barrier or a small cross-section here doesn't show that the real capture is slow."}, "known_error": "A random sample, of 69 levels of 25 defects, was repeated in HSE06 in a cell about twice as large, at one k-point. In gaps over 2 eV the levels moved by 0.3% of the gap on average, the relaxation energies by 1.5% of their mean and the barriers by 5% of theirs. In narrower gaps those were 1.3%, 7% and 27%, the last mostly in a few cases. Cross-sections typically moved under twofold, but at worst by over 10⁵ (in Ge). By the later, fuller set of those repeats, about one in nine distances between the minima, and one in seven Huang–Rhys factors, moved by 10% or more. Searching 26 crossings in all coordinates changed their barriers by about 20% of their mean, and lowered 5 by over 0.1 eV. In a small cell, VASP's HSE06 repeated 172 sums of the two relaxation energies to 0.3% of their mean in the wider gaps, and to 0.5% in the narrower. In one more it ended in another electronic state, and was 55% higher. A barrier that rests on an extended curve is rough. Searching 47 defects again, with three times the random moves, found a state that was over 0.1 eV lower at 5 of their 154 stable charges (3%), all in oxides.", "definitions": "Q is the mass-weighted distance along the straight line from the higher charge's minimum (x = 0) to the lower's (x = 1). A charge's relaxation energy is its energy at the other's structure above its own minimum. Its phonon energy is from the cell's curvature along Q about that minimum, and its Huang–Rhys factor counts the phonons in its relaxation. A barrier on the curves is the least classical energy at which the two states meet, with the carrier at its band's edge. Tunnelling or a crossing off the line can make a real activation energy far lower, and a repulsive centre's field adds to it. Marcus's is (released − λ)²/4λ, for the mean relaxation energy λ, where the two are within twofold. A capture is inverted if it releases more than the final charge's relaxation energy. Light's energies are vertical ones, between the level and that band's edge. They're given where they lie in the gap and both charges keep the carrier on the defect, and don't show that it glows. A width is at half height, for a Gaussian. It takes one vibration along the line for all those in the cell, and so is narrower than they would give wherever soft and stiff ones both take part. A cross-section is for direct capture by many phonons alone, into one final structure, and is the coefficient over √(3kT/m), with the density-of-states mass. It leaves out capture through excited or hydrogen-like states, other vibrations, Auger capture and light, so a real one can be far larger. The carrier is taken to be in its band, though many oxides trap holes by themselves. A host's atom between the sites, with an empty site beside it, has sometimes just swung aside by about 1 Å, with its bonds whole. A small v is a vacancy.", "notes_with_values_in_HSE06_unless_they_name_another_method": ["In this host HSE06 traps a hole with no defect, about 0.13 eV from its band's edge. So a defect binds one only by as much as its level is deeper than that.", "Some of these results are doubtful; see the notes after them."], "band_gap_eV": {"HSE06": 5.66, "DD-r²SCAN": 6.82, "HISS": 6.42, "r²SCAN": 4.67}, "level_above_valence_band_eV": {"HSE06": 1.94, "DD-r²SCAN": 2.68, "HISS": 2.59, "r²SCAN": 1.16}, "distance_between_the_minima_u½Å": {"HSE06": 1.68, "DD-r²SCAN": 1.71, "HISS": 1.72, "r²SCAN": 1.62}, "longest_move_of_an_atom_Å": {"HSE06": 0.15, "DD-r²SCAN": 0.15, "HISS": 0.15, "r²SCAN": 0.14}, "part_of_each_relaxation_energy_from_ions_beyond_the_cell_eV": 0.29, "states": [{"charge": 2, "net_spin_μB": 0, "structure_in_HSE06": "One Bi lies on a 6-fold site of Y, with 6 O at 2.12 Å.", "relaxation_energy_eV": {"HSE06": 1.28, "DD-r²SCAN": 1.4, "HISS": 1.46, "r²SCAN": 1.11}, "phonon_energy_meV": {"HSE06": 59, "DD-r²SCAN": 61, "HISS": 62, "r²SCAN": 56}, "Huang_Rhys_factor": {"HSE06": 21.0, "DD-r²SCAN": 22.0, "HISS": 23.0, "r²SCAN": 18.0}}, {"charge": 1, "net_spin_μB": 1, "structure_in_HSE06": "One Bi lies on a 6-fold site of Y, with 6 O at 2.25 Å.", "relaxation_energy_eV": {"HSE06": 1.39, "DD-r²SCAN": 1.49, "HISS": 1.55, "r²SCAN": 1.25}, "phonon_energy_meV": {"HSE06": 54, "DD-r²SCAN": 56, "HISS": 56, "r²SCAN": 52}, "Huang_Rhys_factor": {"HSE06": 24.0, "DD-r²SCAN": 25.0, "HISS": 26.0, "r²SCAN": 22.0}}], "electron_capture": {"reaction": "Bi_Y(+2) + e⁻ → Bi_Y(+1)", "centre": "attractive", "energy_released_eV": {"HSE06": 3.72, "DD-r²SCAN": 4.13, "HISS": 3.83, "r²SCAN": 3.51}, "barrier_rests_on_an_extended_curve_in": "HSE06, DD-r²SCAN, HISS and r²SCAN", "Marcus's_barrier_eV": {"HSE06": 1.06, "DD-r²SCAN": 1.25, "HISS": 0.9, "r²SCAN": 1.14}, "emitted_light_eV": {"HSE06": 2.33, "DD-r²SCAN": 2.65, "HISS": 2.29, "r²SCAN": 2.25}, "its_width_at_0_K_eV": {"HSE06": 0.69, "DD-r²SCAN": 0.72, "HISS": 0.74, "r²SCAN": 0.66}, "absorbed_light_that_frees_the_carrier_eV": {"HSE06": 5.0, "DD-r²SCAN": 5.53, "HISS": 5.29, "r²SCAN": 4.62}, "doubts_on_the_cross_section": "An attractive centre often captures much faster through its hydrogen-like states.", "direct_multiphonon_cross_section_at_300_K_cm²": {"HSE06": 2.1e-21, "DD-r²SCAN": 3.6e-23, "HISS": 1.6e-20, "r²SCAN": 1.9e-21}, "its_range_among_the_hybrids_in_decades": 2.6, "in_HSE06": {"coupling_eV_per_u½Å": 0.096, "coupling_taken_at": "Bi_Y(+1)", "Sommerfeld_factor_at_300_K": 18.0, "coefficient_at_300_K_cm³_per_s": 3.4e-14, "cross_section_cm²": {"150 K": 8e-22, "450 K": 1.5e-20}, "its_activation_energy_near_300_K_eV": 0.09}}, "hole_capture": {"reaction": "Bi_Y(+1) + h⁺ → Bi_Y(+2)", "centre": "repulsive", "energy_released_eV": {"HSE06": 1.94, "DD-r²SCAN": 2.68, "HISS": 2.59, "r²SCAN": 1.16}, "barrier_on_the_curves_eV": {"r²SCAN": 0.0}, "Marcus's_barrier_eV": {"HSE06": 0.07, "DD-r²SCAN": 0.27, "HISS": 0.2, "r²SCAN": 0.0}, "emitted_light_eV": {"HSE06": 0.66, "DD-r²SCAN": 1.29, "HISS": 1.13, "r²SCAN": 0.05}, "its_width_at_0_K_eV": {"DD-r²SCAN": 0.64, "HISS": 0.66}, "absorbed_light_that_frees_the_carrier_eV": {"HSE06": 3.33, "DD-r²SCAN": 4.17, "HISS": 4.14, "r²SCAN": 2.42}, "direct_multiphonon_cross_section_at_300_K_cm²": {"HSE06": 5.8e-21, "DD-r²SCAN": 2.7e-23, "HISS": 2e-22, "r²SCAN": 5.2e-20}, "its_range_among_the_hybrids_in_decades": 2.3, "in_HSE06": {"coupling_eV_per_u½Å": 0.004, "coupling_taken_at": "Bi_Y(+2)", "Sommerfeld_factor_at_300_K": 0.00023, "coefficient_at_300_K_cm³_per_s": 4e-14, "cross_section_cm²": {"150 K": 3.2e-22, "450 K": 2.7e-20}, "its_activation_energy_near_300_K_eV": 0.1}}, "agreement_between_methods": {"the_level_lies": {"in the gap's lower half": "HSE06, DD-r²SCAN, HISS and r²SCAN"}, "the_lower_barrier_on_the_curves_is": {"the hole's": "HSE06, DD-r²SCAN, HISS and r²SCAN"}, "the_electron's_capture_is": {"inverted": "HSE06, DD-r²SCAN, HISS and r²SCAN"}, "the_hole's_capture_is": {"inverted": "HSE06, DD-r²SCAN, HISS and r²SCAN"}, "range_of_λ_among_the_hybrids_as_percent_of_its_mean": 12}, "atoms_in_HSE06": {"orbital_that_takes_the_carrier": "By Löwdin's projections at x = 0.5 and one k-point, which can make like atoms differ, it has 28% on Bi1 (mostly s), 9% on O3 (mostly p), 9% on O4 (mostly p), 9% on O5 (mostly p), 9% on O1 (mostly p) and 9% on O6 (mostly p), and 1% on the half of the atoms that is furthest from the defect.", "bonds_and_near_distances_that_change_most_Å_from_+2_to_+1": ["O2–Bi1 2.119 → 2.253", "O1–Bi1 2.119 → 2.253", "O3–Bi1 2.119 → 2.253", "O5–Bi1 2.119 → 2.253", "O6–Bi1 2.119 → 2.253", "O4–Bi1 2.119 → 2.253"], "columns": "atom | place at x = 0, in Å from the defect's middle | move to x = 1, in Å | moments at x = 0 and 1, in μB | Bader charges likewise", "nearest_atoms": ["Bi1 | 0.00 0.00 0.00 | 0.00 0.00 0.00 | 0.00 0.17 | 2.62 2.20", "O1 | -1.40 -1.31 0.91 | -0.08 -0.05 0.11 | 0.00 0.12 | -1.35 -1.38", "O2 | -0.91 1.40 1.31 | -0.11 0.08 0.05 | 0.00 0.12 | -1.35 -1.38", "O3 | 1.31 -0.91 1.40 | 0.05 -0.11 0.08 | 0.00 0.12 | -1.35 -1.38", "O4 | -1.31 0.91 -1.40 | -0.05 0.11 -0.08 | 0.00 0.12 | -1.35 -1.38", "O5 | 1.40 1.31 -0.91 | 0.08 0.05 -0.11 | 0.00 0.12 | -1.35 -1.38", "O6 | 0.91 -1.40 -1.31 | 0.11 -0.08 -0.05 | 0.00 0.12 | -1.35 -1.38"]}, "curves_in_HSE06": {"columns": "x | Q in u½Å | the cell's energy in eV above its own minimum, of Bi_Y(+2) | of Bi_Y(+1). Brackets mark a point that the curve leaves out, as one charge's electrons are changing their state there or before it, and a dash one that wasn't obtained.", "points": ["-1.34 | -2.25 | 2.625 | –", "-1.01 | -1.70 | 1.422 | (4.450)", "-0.69 | -1.16 | 0.621 | 3.188", "-0.36 | -0.60 | 0.158 | 2.056", "0.00 | 0.00 | 0.000 | 1.092", "0.25 | 0.42 | 0.071 | 0.602", "0.50 | 0.84 | 0.270 | 0.261", "0.75 | 1.26 | 0.583 | 0.064", "1.00 | 1.68 | 0.992 | 0.000", "1.37 | 2.30 | 1.736 | 0.129", "1.80 | 3.03 | 2.730 | 0.579", "2.28 | 3.82 | (3.755) | 1.369", "2.82 | 4.73 | – | 2.471"]}, "host_crystal": {"primitive_cell_Å": ["5.3045 5.3045 5.3045", "5.3045 -5.3045 -5.3045", "-5.3045 5.3045 -5.3045"], "supercell_matrix": [[-1, 1, 0], [0, -1, 1], [1, 2, 1]], "nearest_image_Å": 15, "means_over_directions_in_r²SCAN": {"optical_permittivity": 3.75, "static_permittivity": 12.8, "mean_longitudinal_optical_phonon_meV": 74}, "masses_of_one_band_and_valley_in_HSE06": {"electron": {"density_of_states": 0.52, "harmonic_mean": 0.52}, "hole": {"density_of_states": 2.9, "harmonic_mean": 2.5}}}, "notes_on_the_results": {"notes_with_values_in_HSE06_unless_they_name_another_method": ["Bi_Y(+1) is never the lowest charge (a negative U), by at least 0.15 eV: +2 and 0 are equal at 1.80 eV from the valence band's edge."]}, "run_times": ["HSE06 relaxation and search for lower electronic states in our DFT code, 3 runs (160 atoms): 26 to 28 s each on one H100.", "HSE06 in our DFT code: both charges' relaxations, the points of both curves, and the searches for lower electronic states (160 atoms): 228 s on one H100.", "HSE06 relaxation of the perfect supercell, and band edges in the primitive cell, in our DFT code (160 atoms): 20 s on one H200.", "HSE06 electron–phonon couplings with the band edges in our DFT code (160 atoms): 305 s on one H100.", "DD-r²SCAN in our DFT code: both charges' relaxations, the points of both curves, and the searches for lower electronic states (160 atoms): 291 s on one H100.", "DD-r²SCAN relaxation of the perfect supercell, and band edges in the primitive cell, in our DFT code (160 atoms): 20 s on one H200.", "HISS in our DFT code: both charges' relaxations, the points of both curves, and the searches for lower electronic states (160 atoms): 281 s on one H100.", "HISS relaxation of the perfect supercell, and band edges in the primitive cell, in our DFT code (160 atoms): 37 s on one H200.", "r²SCAN in our DFT code: both charges' relaxations, the points of both curves, and the searches for lower electronic states (160 atoms): 1,379 s on 32 vCPUs (Intel Xeon 6975P-C).", "r²SCAN relaxation of the perfect supercell, and band edges in the primitive cell, in our DFT code (160 atoms): 18 s on 32 vCPUs (AMD EPYC)."]}